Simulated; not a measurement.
{"formula": "Ba3SrO4", "space_group": "Pm-3m", "property": "orbital make-up of the electronic states", "method": {"name": "r²SCAN, with Löwdin's projections of the states", "program": "our DFT code", "known_error": "In our tests on 61 crystals, our DFT code and VASP agreed within 0.05 eV on a centre and 1 point on a share nine times in ten, but another choice of orbitals often changes a share by 10 to 60% of itself, and typically moves a centre by 0.1 eV, or by 0.3 for an early metal's d and 0.7 for a metal's p."}, "notes": ["Our DFT code projects the states on free atoms' orbitals, made orthogonal by Löwdin's method, and our own script averages over energy, so counts and shares are approximate.", "A shell's centre is the mean energy of the middle 80% of its filled states, over all its element's atoms, and its marks are the means around their 10% and 90% points. Its count includes its share of the bonds, so a formally empty shell has one too.", "What a shell has below the lowest energy that is counted, as in the 2s bands of N, O and F, is left out, so its count can be short.", "Energies are from the valence-band top, and states are counted down to −12 eV, or −17 for Ba 5p. A shell may have gaps between its marks, so its centre is a mean and needn't be a level. Weight in a distant band can pull a mark far out, and the centre too.", "The shares of the highest filled and the lowest empty state are means over any states that are degenerate with them. Those within 0.3 eV can differ, since a flatter band nearby can outweigh that state.", "The rest of the states lies in shells that aren't named, such as most elements' outer s, or in no orbital, as between the atoms. Most metals' empty p shells aren't projected on, so their neighbours' counts and shares take in part of that weight.", "The empty d shells of Ba and Sr are projected on for the shares, and not for the counts.", "The d shells of Ba and Sr are wide enough to take in part of the neighbours' states, so their weight in the filled states can be too high.", "These states are calculated without spin–orbit coupling, which would split Ba 5p.", "The remaining notes are on the crystal's structure and ground state.", "The gap in r²SCAN is typically 20 to 30% too narrow, by our tests."], "caution": "The crystal's structure or ground state is in some doubt; see the notes after the results.", "structure": {"cell": {"a": 5.462}, "sites": [["Ba", "3c", 0, 0.5, 0.5], ["Sr", "1a", 0, 0, 0], ["O", "1b", 0.5, 0.5, 0.5], ["O", "3d", 0.5, 0, 0]], "relaxed_in": "r²SCAN", "starting_structure": "a calculated one from the Materials Project"}, "values": {"filled_shells": {"Ba 5p": {"electrons_per_atom": 5.9, "centre_eV": -10.91, "lower_mark_eV": -11.5, "upper_mark_eV": -10.3}, "O 2p": {"electrons_per_atom": 5.4, "centre_eV": -1.08, "lower_mark_eV": -1.7, "upper_mark_eV": -0.4}}, "shares_within_0.3_eV_of_the_valence_band_top_percent": {"O 2p": 86, "Ba 5d": 4, "Sr 4d": 1, "the rest": 9}, "shares_within_0.3_eV_of_the_conduction_band_bottom_percent": {"Ba 5d": 76, "Sr 4d": 22, "O 2p": 1, "the rest": 1}, "shares_of_the_highest_filled_state_percent": {"O 2p": 91, "the rest": 9}, "shares_of_the_lowest_empty_state_percent": {"Ba 5d": 78, "Sr 4d": 22}}, "ground_state": {"method": "r²SCAN", "program": "our DFT code", "energy_above_hull_meV_per_atom": 36, "magnetic_order": "none"}, "notes_on_the_results": {"notes": ["The highest energy at which Ba 5p holds most of the states is −10.52 eV, and the next band begins 7.90 eV above that.", "The remaining notes are on the crystal's structure and ground state.", "Another structure of this formula, one from Alexandria in space group Cmmm, lies 13 meV per atom below the crystal."]}, "run_times": {"this_property": ["Our DFT code, r²SCAN single point with density of states, 2 runs (8 atoms, 5×5×5 k-mesh, 10×10×10 k-mesh for the density of states): 13 to 15 s each on 4 vCPUs (AMD EPYC).", "Of these, the runs added for the analysis of the shells (methods run: r²SCAN) used 52 vCPU-seconds.", "Of these, the runs added for the analysis of the band edges (methods run: r²SCAN) used 60 vCPU-seconds.", "A calculation may also rest on runs that weren't added for it."]}}